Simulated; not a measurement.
{"formula": "Sc4In2O9", "space_group": "P-3c1", "property": "point defect", "of": {"defect": "Cr on Sc's site", "site_is_one_of": [["Sc", "4d", "1/3", "2/3", 0.022], ["Sc", "4d", "1/3", "2/3", 0.3116]]}, "method": {"name": "HSE06 supercell at one k-point, with the atoms held where r²SCAN left them after a search in PBEsol, and corrected for its size", "program": "VASP 6.6.1, with our DFT code for the band gap and the permittivities, and pydefect 0.10.1 for the correction", "known_error": "Twelve levels of V to Ni in five semiconductors, none an oxide or halide, lay 0.2 eV too near the valence band on average and up to 0.75."}, "notes": ["Charges from +3 to −1 were calculated, in a supercell of 120 atoms whose images lie 10.8 Å apart. There, at one mean-value k-point, away from Γ, VASP relaxed 29 defect structures with PBEsol, and then, with r²SCAN, the best at each charge that the defect held. A relaxation stops, often at its first step in the second functional, once it is predicted to gain under 4 meV more in the first or 8 meV in the second, and that gain is counted. One that runs out of steps may have up to 50 meV left. The size correction (after Kumagai and Oba) uses a static permittivity of 15.8 to 17.3 by axis.", "VASP then ran HSE06 on five of the defect's structures and on the perfect cell, with the atoms held. Those are the states that were stable in r²SCAN or might become so, with any other spin that lay lowest in PBEsol but that neither of the two could hold, and the hybrid hasn't tested any other charge. The valence-band top is the perfect cell's highest level, moved by r²SCAN's step from its k-point to the true top, and the gap of 5.4 eV is HSE06's by our DFT code.", "Only the nearest neighbours are listed, so longer bonds may be left out.", "The remaining notes are on the crystal's structure and ground state.", "The gap in r²SCAN is typically 20 to 30% too narrow, by our tests."], "caution": "Some of these results are doubtful; see the notes after them.", "structure": {"cell": {"a": 5.382, "c": 14.412}, "sites": [["Sc", "4d", "1/3", "2/3", 0.022], ["Sc", "4d", "1/3", "2/3", 0.3116], ["In", "4c", 0, 0, 0.1426], ["O", "6f", 0.3069, 0, 0.25], ["O", "12g", 0.0339, 0.3764, 0.9177]], "relaxed_in": "r²SCAN", "starting_structure": "a calculated one from the Alexandria database"}, "values": {"host_band_gap_eV": 5.43, "stable_charges": [3, 2, 1, 0, -1], "transition_levels": [{"charges": "+3/+2", "above_valence_band_eV": 0.41, "below_conduction_band_eV": 5.01}, {"charges": "+2/+1", "above_valence_band_eV": 0.82, "below_conduction_band_eV": 4.61}, {"charges": "+1/0", "above_valence_band_eV": 1.47, "below_conduction_band_eV": 3.96}, {"charges": "0/-1", "above_valence_band_eV": 4.69, "below_conduction_band_eV": 0.74}]}, "ground_state": {"method": "r²SCAN", "program": "our DFT code", "energy_above_hull_meV_per_atom": 45, "magnetic_order": "none"}, "notes_on_the_results": {"notes": ["As the Fermi level rises through the gap, the defect's charge goes from +3 to +2, then +1, then 0, then −1. (+3/+2) lies 0.41 eV above the valence-band top and 5.01 eV below the conduction-band bottom. (+2/+1) lies 0.82 eV above the valence-band top and 4.61 eV below the conduction-band bottom. (+1/0) lies 1.47 eV above the valence-band top and 3.96 eV below the conduction-band bottom. (0/−1) lies 4.69 eV above the valence-band top and 0.74 eV below the conduction-band bottom.", "Counting from the valence-band top, the study from r²SCAN's energies, in the same gap, has (+3/+2) at 1.04 eV; (+2/+1) at 1.31 eV; (+1/0) at 1.85 eV; (0/−1) at 4.94 eV.", "At a charge of +3, it has 6 O at 1.69 to 2.06 Å, where Sc had 6 O at 2.07 to 2.20 Å. At a charge of +2, with one unpaired electron and 82% of the atoms' spin on one Cr, it has 6 O at 1.70 to 2.08 Å, where Sc had 6 O at 2.07 to 2.20 Å. At a charge of +1, with two unpaired electrons and 92% of the atoms' spin on one Cr, it has 6 O at 1.84 to 2.06 Å, where Sc had 6 O at 2.07 to 2.20 Å. At a charge of 0, with three unpaired electrons and 97% of the atoms' spin on one Cr, it has 6 O at 2.02 to 2.06 Å, where Sc had 6 O at 2.07 to 2.20 Å. At a charge of −1, with four unpaired electrons and 96% of the atoms' spin on one Cr, it has 6 O at 2.06 to 2.35 Å, where Sc had 6 O at 2.07 to 2.20 Å.", "At a charge of +3, HSE06 leaves a force of 1.1 eV/Å, net of any in the perfect cell, on an atom, so that state might gain up to some tenths of an eV by relaxing.", "At a charge of +1 at least one starting structure didn't settle, or rearranged the whole cell, and is left out. It didn't settle on every site, so a lower one may have been missed. Where Cr has a partly filled d or f shell, its levels are less sure, since its structures and spins come from semilocal functionals, and a hybrid too can misplace such a shell.", "HSE06 often makes so wide a gap too narrow, by a few tenths of an eV or, in the widest, by over 2 eV, so levels may lie further from one edge or both than is given, and one just inside the true gap may be missed."]}, "run_times": {"this_property": ["Our DFT code, r²SCAN single point (30 atoms, 36 k-points): 14 s on 4 vCPUs (Intel Xeon).", "Our DFT code, HSE06 single point (30 atoms, 36 k-points): 87 s on 16 vCPUs (AMD EPYC).", "Our DFT code, r²SCAN single point with band energies (30 atoms, 72 k-points, bands at 4 k-points): 19 s on 4 vCPUs (AMD EPYC).", "Our DFT code, r²SCAN DFPT Γ-point phonons, permittivity and Born charges with their ground state (30 atoms, 36 k-points, further k-points of its own for the field's response): 64 s on 16 vCPUs (AMD EPYC).", "pydefect, finite-size charge corrections, 30 runs: 2 to 5 s each on 4 vCPUs, summing to 73 s.", "Its runs, timed or not, include those on the perfect crystal, and the semilocal search for the defect's structures."]}}